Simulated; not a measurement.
{"formula": "C28H32N2Si2", "space_group": "P-1", "property": "relaxed structure and formation energy", "method": {"name": "r²SCAN+rVV10", "program": "dft", "known_error": "On molecular and organic crystals with hydrogen in our tests, none with a Hubbard U, it put 14 formation energies 0.1 eV per atom below their measured enthalpies, and made volumes 5% too small, on average. Its competing phases and elements may have used any of our builds. Put on one zero, their energies agreed within 0.13 meV per atom in nine of ten, but about one magnetic run in fifty ended in another state."}, "notes": ["The hull is built from a list of measured and predicted phases of these elements, in the same method. Most of those were relaxed by a learned potential and then loosely by DFT, which in a few left the potential's cell as it was.", "The formation energy leaves out zero-point energy, which matters with so much hydrogen, and in our tests those of compounds rich in N–H bonds lay 0.06 to 0.19 eV per atom below their measured enthalpies.", "The cohesive energy is relative to free atoms, and not to free molecules.", "An organic compound can lie far above the hull and still keep, since its bonds change only over high barriers.", "The groups are judged by their atoms' distances, and leave out bonds to metals.", "A label such as H1 counts that element's sites, in the structure's order.", "Our list of phases has no other structure of this formula, so none was compared.", "In a crystal of molecules, the gap in r²SCAN+rVV10 was typically 35 to 45% narrower than by G₀W₀ in our tests."], "values": {"formation_energy_eV_per_atom": -0.025, "energy_above_hull_meV_per_atom": 214, "cohesive_energy_eV_per_atom": 4.87, "band_gap_eV": 2.51, "gap_is_direct": false, "least_direct_gap_eV": 2.6, "density_g_per_cm3": 1.21, "volume_Å3_per_atom": 9.72, "magnetic_order": "none", "covalent_groups_of_non_metals_per_formula_unit": {"C28H32N2Si2": 1}, "dimensions_of_bonding": 0, "is_polar": false, "nearest_neighbours_Å": {"N–H": 1.01, "H–C": 1.08, "C–C": 1.22, "N–C": 1.38, "Si–C": 1.83}, "neighbours": {"N": "1 H at 1.01 Å and 2 C at 1.38 and 1.40 Å (C–N–C 127°)", "H1": "1 N at 1.01 Å", "H2, H3, H4, H5, H6, H7, H8, H9, H10, H11, H12, H13, H14, H15 and H16": "1 C at 1.08 to 1.09 Å", "Si": "4 C (1 at 1.83 and 3 at 1.87 Å) [SiC₄ tetrahedron]", "C1 and C11": "1 N at 1.38 to 1.40 Å and 2 C at 1.40 Å", "C2": "3 C (1 at 1.40 and 2 at 1.41 Å)", "C3, C4, C6, C8, C12 and C14": "1 H at 1.08 to 1.09 Å and 2 C at 1.38 to 1.41 Å (C–C–C 120 to 121°)", "C5": "2 C at 1.22 and 1.41 Å (178° apart)", "C7, C10 and C13": "3 H at 1.09 Å and 1 Si at 1.87 Å", "C9": "1 C at 1.22 Å and 1 Si at 1.83 Å (C–C–Si 177°)"}, "lowest_mixture_of_other_formulas": [{"formula": "CH4", "space_group": "I-43m", "share_of_atoms": 0.625, "formation_energy_eV_per_atom": -0.258, "structure_is_from": "the Materials Project"}, {"formula": "C", "share_of_atoms": 0.305}, {"formula": "Si3N4", "space_group": "P6_3/m", "share_of_atoms": 0.055, "formation_energy_eV_per_atom": -1.343, "structure_is_from": "the Materials Project"}, {"formula": "SiC", "space_group": "P6_3mc", "share_of_atoms": 0.016, "formation_energy_eV_per_atom": -0.324, "structure_is_from": "the Materials Project"}], "energy_above_that_mixture_meV_per_atom": 214}, "structure": {"cell": {"a": 6.007, "b": 8.368, "c": 13.071, "alpha": 103.59, "beta": 99.66, "gamma": 96.27}, "sites": [["N", "2i", 0.1243, 0.1715, 0.4954], ["H", "2i", 0.0547, 0.1866, 0.5616], ["H", "2i", 0.0316, 0.9717, 0.8426], ["H", "2i", 0.125, 0.2808, 0.0489], ["H", "2i", 0.2276, 0.4493, 0.2409], ["H", "2i", 0.2413, 0.9419, 0.7633], ["H", "2i", 0.2609, 0.7086, 0.518], ["H", "2i", 0.2825, 0.8982, 0.8899], ["H", "2i", 0.2428, 0.9755, 0.3261], ["H", "2i", 0.2428, 0.6523, 0.0371], ["H", "2i", 0.2526, 0.8694, 0.0573], ["H", "2i", 0.3518, 0.2671, 0.3542], ["H", "2i", 0.2907, 0.7824, 0.1683], ["H", "2i", 0.3845, 0.5253, 0.6322], ["H", "2i", 0.3592, 0.19, 0.0974], ["H", "2i", 0.4039, 0.3977, 0.0887], ["H", "2i", 0.4272, 0.1774, 0.6673], ["Si", "2i", 0.3566, 0.2032, 0.9095], ["C", "2i", 0.0539, 0.2654, 0.4258], ["C", "2i", 0.0898, 0.5269, 0.7056], ["C", "2i", 0.1196, 0.4136, 0.2929], ["C", "2i", 0.1562, 0.6761, 0.5724], ["C", "2i", 0.1646, 0.4233, 0.7713], ["C", "2i", 0.1894, 0.3109, 0.3566], ["C", "2i", 0.2158, 0.9841, 0.8456], ["C", "2i", 0.2253, 0.5738, 0.6363], ["C", "2i", 0.2352, 0.335, 0.8278], ["C", "2i", 0.3055, 0.2745, 0.0489], ["C", "2i", 0.3137, 0.0881, 0.4965], ["C", "2i", 0.3571, 0.9881, 0.4022], ["C", "2i", 0.329, 0.7734, 0.0886], ["C", "2i", 0.4588, 0.0984, 0.5942]], "relaxed_in": "r²SCAN+rVV10", "before_relaxation": {"source": "a measured one from the Crystallography Open Database", "space_group": "P-1", "cell": {"a": 6.197, "b": 8.518, "c": 13.484, "alpha": 103.78, "beta": 100.71, "gamma": 94.25}, "sites": [["N", "2i", 0.1259, 0.1692, 0.4914], ["H", "2i", 0.0442, 0.1591, 0.5351], ["H", "2i", 0.0437, 0.9975, 0.8439], ["H", "2i", 0.1362, 0.2773, 0.0352], ["H", "2i", 0.2145, 0.4469, 0.2582], ["H", "2i", 0.2231, 0.9617, 0.7761], ["H", "2i", 0.2401, 0.7078, 0.5384], ["H", "2i", 0.2588, 0.928, 0.887], ["H", "2i", 0.259, 0.9686, 0.3417], ["H", "2i", 0.2929, 0.6742, 0.0623], ["H", "2i", 0.2985, 0.8539, 0.052], ["H", "2i", 0.33, 0.2754, 0.3595], ["H", "2i", 0.3392, 0.8197, 0.1628], ["H", "2i", 0.3485, 0.5406, 0.6418], ["H", "2i", 0.3531, 0.2111, 0.0797], ["H", "2i", 0.3631, 0.3897, 0.0673], ["H", "2i", 0.4382, 0.1747, 0.6485], ["Si", "2i", 0.3391, 0.2071, 0.9044], ["C", "2i", 0.0603, 0.265, 0.4239], ["C", "2i", 0.0821, 0.5305, 0.7046], ["C", "2i", 0.1222, 0.4145, 0.2986], ["C", "2i", 0.1467, 0.6777, 0.5791], ["C", "2i", 0.1561, 0.4256, 0.7693], ["C", "2i", 0.1928, 0.3127, 0.3602], ["C", "2i", 0.1995, 0.9987, 0.8459], ["C", "2i", 0.2113, 0.5781, 0.6416], ["C", "2i", 0.2223, 0.3391, 0.8231], ["C", "2i", 0.2923, 0.28, 0.0376], ["C", "2i", 0.3186, 0.0858, 0.4943], ["C", "2i", 0.3557, 0.9814, 0.4055], ["C", "2i", 0.3621, 0.7841, 0.0928], ["C", "2i", 0.4628, 0.1043, 0.5886]]}}, "measured": ["Measured at an unlisted temperature: a = 6.197 Å, b = 8.518 Å, c = 13.484 Å, α = 103.78°, β = 100.71° and γ = 94.25° (Inorganic Chemistry, 2012; COD 4331251). The relaxed volume is 7.7% smaller. In the measured cell, the relaxed fractional coordinates put every atom but H within 0.21 Å of its measured place, and every H within 0.45 Å. A measured place of H is often rough, above all where it was found with X-rays, which hardly see H and put it too near the atom that it is bonded to. One C atom's nearest C in the measured crystal lies at 1.19 Å, and in the relaxed one those two lie 1.22 Å apart. Either the calculation or the measurement may be at fault, since published coordinates are often much less sure than the cell."], "notes_on_the_results": {"notes": ["DFT reaches this structure both by itself and after a learned potential has taken the relaxation's first steps. No distortion of lower symmetry was looked for, except any that an order of spins or orbitals brings, so the crystal may be unstable against one.", "Its volume ends 8% smaller than in the measured structure from which it began. The calculation leaves out thermal and zero-point expansion.", "The strongest bonds, judged by their lengths, form separate H₃₂Si₂C₂₈N₂ groups, and the shortest contact between those is H–H at 2.17 Å. Between atoms other than H it is N–N at 3.13 Å.", "The formation energy is relative to N₂ molecules, H₂ molecules, diamond Si and graphite.", "No moments survive from a start with parallel spins.", "The band gap is indirect, from the zone-boundary point k = (0, 0.5, 0) to the zone-boundary point k = (0, 0, 0.5). The least direct gap lies at a point near k = (0.05, 0.28, −0.43). Here k is in the reciprocal axes of the conventional cell."]}, "run_times": {"relaxation_and_ground_state": ["The learned potential PET-MAD, first guess at the structure, which DFT may not use (64 atoms): 42 s on 4 vCPUs (AMD EPYC).", "r²SCAN+rVV10 single point, 2 runs (64 atoms, 20 k-points, spin-polarised): 9 to 18 s each on 16 vCPUs.", "r²SCAN+rVV10 relaxation, 3 runs (64 atoms): from 15 s (72 k-points, 2 steps) to 58 s (20 k-points, 12 steps) on 16 vCPUs, summing to 1.8 min.", "r²SCAN+rVV10 single point with band energies, 4 runs (64 atoms, 20 k-points): from 7 s (bands at 15 k-points) to 65 s (bands at 110 k-points) on 16 vCPUs, summing to 2.4 min.", "Together these used 77 vCPU-minutes."]}}